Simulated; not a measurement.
{"formula": "Ba8P3NBr4", "space_group": "R-3m", "property": "refractive index and optical absorption", "method": {"name": "r²SCAN+rVV10 by independent particles, moved to HSE06's gap, without excitons, local fields, phonons or spin–orbit coupling", "program": "dft", "known_error": "In our tests on 54 crystals with direct gaps over 1.2 eV, it missed the refractive index measured below the gap by 3% on average, while Abbe numbers were about a quarter too high, and absorption near the edge was often only half the measured."}, "notes": ["The onsets share the error of HSE06's gap. In our tests on 150 semiconductors to which it gave 1 to 4 eV, HSE06 missed the measured gap by 0.3 eV on average, and was up to about 1 eV too narrow in ionic ones.", "The remaining notes are on the crystal's structure and ground state.", "The gap in r²SCAN+rVV10 is typically 20 to 30% too narrow, by our tests."], "caution": "Some of these results are doubtful; see the notes after them.", "structure": {"cell": {"a": 9.076, "c": 23.511}, "sites": [["Ba", "6c", 0, 0, 0.2388], ["Ba", "18h", 0.1553, 0.8447, 0.5677], ["P", "9d", 0.5, 0, 0.5], ["N", "3b", 0, 0, 0.5], ["Br", "3a", 0, 0, 0], ["Br", "9e", 0.5, 0, 0]], "relaxed_in": "r²SCAN+rVV10", "starting_structure": "a calculated one from the Alexandria database"}, "values": {"refractive_index_at_long_wavelengths": 2.29, "electronic_permittivity": 5.26, "refractive_index_at_589_nm": 2.65, "refractive_index_at_589_nm_by_polarisation": {"across c": 2.69, "along c": 2.57}, "birefringence_at_long_wavelengths": 0.038, "birefringence_at_589_nm": 0.12, "abbe_number": null, "onset_of_direct_absorption_at_1_per_μm_eV": 1.83, "onset_above_band_gap_eV": 0.05, "onset_of_direct_absorption_at_10_per_μm_eV": 2.59, "direct_absorption_at_589_nm_per_μm": 4.0, "efficiency_of_an_ideal_solar_cell_0.5_μm_thick_by_direct_absorption_percent": 25.2}, "ground_state": {"method": "r²SCAN+rVV10", "program": "dft", "energy_above_hull_meV_per_atom": 36, "magnetic_order": "none"}, "notes_on_the_results": {"notes": ["Every transition is moved up by 0.54 eV, which makes the least direct gap 1.78 eV, as in HSE06. That is also its band gap. The calculated cell is nearly 4 copies of a smaller one, whose bands it folds together, so the least direct gap here may be an indirect gap of that smaller cell.", "The transition across r²SCAN+rVV10's least direct gap, at Γ in this cell's folded zone, is weak: its Kane energy 2|p|²/m is 0.19 eV, as a mean over polarisations (0.23 across c and 0.11 along c). Several states lie at each end, and the Kane energy is summed over those at one end. The first transition at that point whose mean Kane energy is 1 eV or more lies 1.10 eV higher.", "Some polarisation reaches 1 per μm at 1.82 eV, and at 1.93 eV all of them do, a spread of 0.11 eV. By axis, it is first reached at 1.82 eV across c and 1.93 eV along c.", "Up to 9 eV, the mean ε₂, smoothed by 0.1 eV, has peaks of 3.2 at 3.1 eV, 4.9 at 4.8 eV, 4.7 at 5.5 eV and 5.2 at 7.1 eV.", "Light of 589 nm lies above the direct gap, so the index there is the real part of a complex one, which we haven't tested and which can change fast with the wavelength. The mean index rises by 0.0503 from 656 to 486 nm, for an Abbe number of 32.7, which doesn't count, since the crystal absorbs at or near those wavelengths.", "Sunlight (AM1.5G) offers 20.1 mA/cm² above the band gap of 1.78 eV, of which a film 500 nm thick on a mirror, with no reflection at its front, absorbs 18.5. With only the radiative loss of a perfect absorber with that gap, a film's efficiency would be 25.2%."]}, "run_times": {"this_property": ["HSE06 single point with band energies (16 atoms, 3×3×3 k-mesh, bands at 3 k-points): 30 s on 16 vCPUs (Intel Xeon).", "r²SCAN+rVV10 single point with independent-particle optics (16 atoms, 3×3×3 k-mesh, 200 bands, k·p interpolation between the k-points): 94 s on 4 vCPUs (Intel Xeon).", "r²SCAN+rVV10 single point with independent-particle optics (16 atoms, 3×3×3 k-mesh, 1 k-point for the optics, 67 empty bands): 48 s on 4 vCPUs (Intel Xeon).", "Together these used 17 vCPU-minutes."]}}